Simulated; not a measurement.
{"formula": "K2ZnSnSe4", "space_group": "I-42m", "property": "effective masses", "method": {"name": "r²SCAN+rVV10 without spin–orbit coupling or phonons, as the bare bands' conductivity masses, averaged over each edge's carriers at 300 K", "program": "The DFT code and BoltzTraP2 26.3.1", "known_error": "In our tests against HSE06 with spin–orbit coupling, r²SCAN's mean masses were 8% off for the electrons of 12 semiconductors and 13% off for the holes of nine, which were mostly too light."}, "notes": ["A carrier's mass is the harmonic mean over directions.", "The distance to the next band is the least at one k-point, among the states within 0.1 eV of the edge.", "Spin–orbit coupling on its heavy atoms can change the masses markedly.", "Coordinates of k are in the reciprocal axes of the conventional cell.", "The remaining notes are on the crystal's structure and ground state.", "The gap in r²SCAN+rVV10 is typically 20 to 30% too narrow, by our tests."], "caution": "Some of these results are doubtful; see the notes after them.", "structure": {"cell": {"a": 8.002, "c": 6.669}, "sites": [["K", "4c", 0, 0.5, 0], ["Zn", "2a", 0, 0, 0], ["Sn", "2b", 0, 0, 0.5], ["Se", "8i", 0.168, 0.168, 0.246]], "relaxed_in": "r²SCAN+rVV10", "starting_structure": "a calculated one, made by putting other elements into a structure from the Materials Project or the Crystallography Open Database and relaxing it with the learned potential PET-OMat"}, "values": {"electron_mass_mₑ": 0.59, "electron_masses_by_direction_mₑ": {"in the ab plane": 0.88, "along c": 0.35}, "electron_density_of_states_mass_mₑ": 1.0, "effective_density_of_conduction_states_at_300_K_per_cm3": 2.5e+19, "conduction_bottom_at": "near k = (0, 0, 0.56)", "distance_to_the_next_conduction_band_eV": 1.63, "hole_mass_mₑ": 0.94, "hole_masses_by_direction_mₑ": {"in the ab plane": 0.83, "along c": 1.3}, "hole_density_of_states_mass_mₑ": 2.9, "effective_density_of_valence_states_at_300_K_per_cm3": 1.2e+20, "valence_top_at": "near k = (0.2, 0.2, 0)", "distance_to_the_next_valence_band_eV": 0.0}, "ground_state": {"method": "r²SCAN+rVV10", "program": "dft", "energy_above_hull_meV_per_atom": 0, "magnetic_order": "none"}, "notes_on_the_results": {"notes": ["With spin–orbit coupling the valence top is at Γ, so the holes' masses may differ from these."]}, "run_times": {"this_property": ["r²SCAN+rVV10 single point with band energies, 2 runs (8 atoms, 45 k-points): 10 s (bands at 2 k-points) and 16 s (bands at 36 k-points) on 4 vCPUs (Intel Xeon).", "r²SCAN+rVV10 single point with band energies, 5 runs (8 atoms, 45 k-points): from 19 s (bands at 149 k-points) to 47 s (bands at 195 k-points) on 16 vCPUs (Intel Xeon), summing to 2.6 min.", "BoltzTraP2, band interpolation and Boltzmann transport (8 atoms, 4 bands, 586 irreducible k-points): 14 s on 4 vCPUs (AMD EPYC).", "Together these used 45 vCPU-minutes."]}}